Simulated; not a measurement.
{"formula": "La3Ga5HfO14", "space_group": "P321", "property": "large polarons", "method": {"name": "r²SCAN, by Fröhlich's model and Feynman's solution of it, from the band masses, the Born charges and the vibrations at Γ", "program": "dft", "known_error": "In our tests on six simple semiconductors and halides, the electrons' coupling lay within 20% of the value that follows from measurements in five (listed by Devreese, arXiv:cond-mat/0004497) and was half of it in CuCl (whose measured phonon we took from memory), and holes, edges of d or f bands and compounds of Pb, Bi or Po weren't tested."}, "notes": ["Spin–orbit coupling is left out. Where an edge is made of the levels of Hf, other than s levels, it can change that carrier's mass severalfold, and the other values change with the mass.", "Masses are in electron masses, at the polar phonons' energy from each band edge, and α is the Fröhlich coupling. The model leaves out short-range forces, which can trap a carrier whatever its α.", "Here k is in the reciprocal vectors of the cell that is given.", "The remaining notes are on the crystal's structure and ground state.", "The gap in r²SCAN is typically 20 to 30% too narrow, by our tests."], "values": {"electron_frohlich_coupling": 2.97, "electron_polaron_binding_meV": 131, "electron_polaron_mass_m_e": 0.82, "hole_frohlich_coupling": null, "hole_polaron_binding_meV": null, "hole_polaron_mass_m_e": null, "mean_longitudinal_polar_phonon_meV": 42}, "structure": {"cell": {"a": 8.297, "c": 5.16}, "sites": [["La", "3e", 0.4264, 0, 0], ["Ga", "2d", "1/3", "2/3", 0.469], ["Ga", "3f", 0.7536, 0, 0.5], ["Hf", "1a", 0, 0, 0], ["O", "2d", "1/3", "2/3", 0.8185], ["O", "6g", 0.0829, 0.2281, 0.7568], ["O", "6g", 0.1469, 0.6879, 0.3034]], "relaxed_in": "r²SCAN", "starting_structure": "a calculated one from the Materials Project"}, "ground_state": {"method": "r²SCAN", "program": "dft", "energy_above_hull_meV_per_atom": 2, "magnetic_order": "none"}, "notes_on_the_results": {"notes": ["ε∞ is 3.83 and ε₀ is too large to be sure of, and 1/ε∞ − 1/ε₀, as a mean over directions, is 0.227. The longitudinal polar modes that screen most lie between 7 and 90 meV. One mean stands for them only roughly.", "Electrons, at Γ: the conductivity mass is 0.44, and α uses ⟨√m⟩² = 0.44. Summed over the polar modes, α is 2.97, and with a mean phonon of 42 meV the length √(ħ/2mω) is 14.3 Å. The polaron is bound by 131 meV, and its mass is 0.82.", "Holes, at a point near k = (0, 0, 0.44): the conductivity mass is 3.4, and α uses ⟨√m⟩² = 3.4, over 2 bands. Summed over the polar modes, α is 8.36, and with a mean phonon of 42 meV the length √(ħ/2mω) is 5.2 Å. The polaron is bound by 433 meV, and its mass is 140. The bands' mixing, which is left out, would make the polaron heavier. The polaron's binding and mass are unsure, since so strongly coupled a carrier may well trap itself and hop, which a large polaron's model doesn't describe. None of these numbers for the holes counts as a value, since in r²SCAN another valley at a point near k = (0.27, 0, 0), or a flat stretch of the band, lies within 0.05 eV of their edge, and the model leaves that out."]}, "run_times": {"this_property": ["r²SCAN DFPT Γ-point phonons, permittivity and Born charges with their ground state (23 atoms, 36 k-points, further k-points of its own for the field's response): 2.9 min on 4 vCPUs (AMD EPYC 9R45).", "r²SCAN single point with band energies, 2 runs (23 atoms, 36 k-points): 25 s (bands at 71 k-points) and 38 s (bands at 56 k-points) on 16 vCPUs (Intel Xeon).", "r²SCAN single point with band energies, 3 runs (23 atoms, 36 k-points): from 20 s (bands at 1 k-point) to 41 s (bands at 21 k-points) on 4 vCPUs (Intel Xeon), summing to 89 s.", "Together these used 34 vCPU-minutes."]}}